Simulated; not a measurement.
{"formula": "Mg2Au", "space_group": "Pnma", "property": "plasma frequency and Fermi velocity", "method": {"name": "r²SCAN", "program": "The DFT code and BoltzTraP2 26.3.1", "known_error": "In our tests on 28 metals, its plasma frequencies missed the measured ones by 13% in the median and were mostly too high, most of all in the magnets Fe and FeSn, at 1.7 and 2.6 times the measured."}, "notes": ["BoltzTraP2 interpolated the bands from 2744 irreducible k-points. The sums over the Fermi surface are at 300 K, without spin–orbit coupling. The plasma frequency is Drude's, unscreened. All electrons are taken to have one mean free path λ, which isn't calculated. Correlations that make electrons heavier are left out."], "structure": {"cell": {"a": 6.098, "b": 4.447, "c": 8.403}, "sites": [["Mg", "4c", 0.0389, 0.25, 0.1998], ["Mg", "4c", 0.1709, 0.25, 0.5619], ["Au", "4c", 0.2268, 0.25, 0.8839]], "relaxed_in": "r²SCAN", "starting_structure": "a measured one from the Crystallography Open Database"}, "values": {"plasma_frequency_eV": 6.94, "rms_fermi_velocity_1e5_m_per_s": 10.4, "resistivity_times_mean_free_path_1e-16_ohm_m2": 11.0, "lowest_plasma_frequency_eV": 6.45, "highest_plasma_frequency_eV": 7.29, "resistivity_times_mean_free_path_along_best_axis_1e-16_ohm_m2": 10.1, "resistivity_times_mean_free_path_along_worst_axis_1e-16_ohm_m2": 12.4}, "ground_state": {"method": "r²SCAN", "program": "dft", "energy_above_hull_meV_per_atom": 0, "magnetic_order": "none"}, "notes_on_the_results": {"notes": ["The plasma frequency is 7.29 eV along b, 7.04 along c and 6.45 along a, with a root mean square of 6.94.", "The resistivity times λ is 10.1 × 10⁻¹⁶ Ω m² along b, 10.8 along c and 12.4 along a, with a harmonic mean of 11.0."]}, "run_times": {"this_property": ["r²SCAN single point with band energies, 11 runs (12 atoms, 210 k-points): from 10 s (bands at 69 k-points) to 79 s (bands at 915 k-points) on 16 vCPUs, summing to 5.8 min.", "BoltzTraP2, band interpolation and Boltzmann transport, 5 runs (12 atoms): from 13 s (7 bands, 400 irreducible k-points) to 51 s (8 bands, 2,744 irreducible k-points) on 4 vCPUs (Intel Xeon), summing to 1.9 min.", "Together these used 1.7 vCPU-hours."]}}